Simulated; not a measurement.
{"formula": "KInSn2Br6", "space_group": "C2/c", "property": "orbital make-up of the electronic states", "method": {"name": "r²SCAN+rVV10, with Löwdin's projections of the states", "program": "our DFT code", "known_error": "In our tests on 61 crystals, our DFT code and VASP agreed within 0.05 eV on a centre and 1 point on a share nine times in ten, but another choice of orbitals often changes a share by 10 to 60% of itself, and typically moves a centre by 0.1 eV, or by 0.3 for an early metal's d and 0.7 for a metal's p."}, "notes": ["Our DFT code projects the states on free atoms' orbitals, made orthogonal by Löwdin's method, and our own script averages over energy, so counts and shares are approximate.", "A shell's centre is the mean energy of the middle 80% of its filled states, over all its element's atoms, and its marks are the means around their 10% and 90% points. Its count includes its share of the bonds, so a formally empty shell has one too.", "Energies are from the valence-band top, and states are counted down to −17 eV. A shell may have gaps between its marks, so its centre is a mean and needn't be a level. Weight in a distant band can pull a mark far out, and the centre too.", "The shares of the highest filled and the lowest empty state are means over any states that are degenerate with them. Those within 0.3 eV can differ, since a flatter band nearby can outweigh that state.", "The rest of the states lies in shells that aren't named, such as most elements' outer s, or in no orbital, as between the atoms. Most metals' empty p shells aren't projected on, so their neighbours' counts and shares take in part of that weight.", "These states are calculated without spin–orbit coupling, which would split Br 4p, In 5p and Sn 5p.", "The remaining notes are on the crystal's structure and ground state.", "The gap of a halide in r²SCAN+rVV10 is typically 25 to 35% too narrow, by our tests."], "caution": "The crystal's structure or ground state is in some doubt; see the notes after the results.", "values": {"filled_shells": {"K 3p": {"electrons_per_atom": 6.0, "centre_eV": -13.13, "lower_mark_eV": -13.2, "upper_mark_eV": -13.1}, "In 5s": {"electrons_per_atom": 1.9, "centre_eV": -2.45, "lower_mark_eV": -4.5, "upper_mark_eV": -0.2}, "In 5p": {"electrons_per_atom": 0.8, "centre_eV": null, "lower_mark_eV": null, "upper_mark_eV": -1.5}, "Sn 5s": {"electrons_per_atom": 1.9, "centre_eV": -5.32, "lower_mark_eV": -7.5, "upper_mark_eV": -0.7}, "Sn 5p": {"electrons_per_atom": 1.5, "centre_eV": null, "lower_mark_eV": null, "upper_mark_eV": -1.8}, "Br 4p": {"electrons_per_atom": 5.4, "centre_eV": -2.47, "lower_mark_eV": -4.2, "upper_mark_eV": -1.2}}, "shares_within_0.3_eV_of_the_valence_band_top_percent": {"Br 4p": 53, "In 5s": 32, "Sn 5s": 11, "Sn 5p": 2, "In 5p": 1, "the rest": 1}, "shares_within_0.3_eV_of_the_conduction_band_bottom_percent": {"Sn 5p": 56, "In 5p": 19, "Br 4p": 12, "Sn 5s": 1, "the rest": 13}, "shares_of_the_highest_filled_state_percent": {"Br 4p": 51, "In 5s": 36, "Sn 5s": 10, "Sn 5p": 1, "the rest": 1}, "shares_of_the_lowest_empty_state_percent": {"Sn 5p": 50, "In 5p": 25, "Br 4p": 11, "Sn 5s": 1, "the rest": 14}}, "structure": {"cell": {"a": 16.831, "b": 10.92, "c": 7.968, "beta": 115.77}, "sites": [["K", "4e", 0, 0.1397, 0.25], ["In", "4e", 0, 0.6815, 0.25], ["Sn", "8f", 0.2403, 0.4472, 0.6045], ["Br", "8f", 0.1073, 0.4459, 0.1941], ["Br", "8f", 0.1704, 0.2257, 0.6215], ["Br", "8f", 0.1182, 0.1022, 0.0276]], "relaxed_in": "r²SCAN+rVV10", "starting_structure": "a calculated one from the Alexandria database"}, "ground_state": {"method": "r²SCAN+rVV10", "program": "our DFT code", "energy_above_hull_meV_per_atom": 53, "magnetic_order": "none"}, "notes_on_the_results": {"notes": ["Part of In 5p lies far down, among the s bands, which pull its lower mark down to −14.8 eV, and can pull its centre too, which comes out at −4.73 eV, so neither is given as a value.", "Part of Sn 5p lies far down, among the s bands, which pull its lower mark down to −14.0 eV, and can pull its centre too, which comes out at −4.30 eV, so neither is given as a value.", "The highest energy at which K 3p holds most of the states is −13.05 eV, and the next band begins 6.05 eV above that.", "The remaining notes are on the crystal's structure and ground state.", "The crystal's relaxation moved far from the starting structure."]}, "run_times": {"this_property": ["Our DFT code, r²SCAN+rVV10 single point with density of states (20 atoms, 36 k-points, 392-point k-mesh for the density of states): 73 s on 16 vCPUs (Intel Xeon)."]}}